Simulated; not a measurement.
{"formula": "Ba2P7Br", "space_group": "P2_1/m", "property": "spin–orbit splittings at the band edges", "method": {"name": "r²SCAN with spin–orbit coupling", "program": "dft", "known_error": "In our tests on 11 semiconductors with no atom heavier than tellurium, r²SCAN's split-off energies were typically 5% under the measured ones (in Carrier and Wei, arXiv:cond-mat/0403409), while its gaps are usually too narrow, and its spin splittings have had only one test against measurement (Sakano et al., arXiv:1205.3005)."}, "notes": ["The bands, and so the gap, were made self-consistent with spin–orbit coupling, with no atom moved.", "The crystal has an inversion, which with time reversal keeps every level twofold, so no band's spins are split.", "Coordinates of k are in the reciprocal axes of the conventional cell.", "The remaining notes are on the crystal's structure and ground state.", "The gap in r²SCAN+rVV10 is typically 20 to 30% too narrow, by our tests."], "values": {"r²SCAN_gap_without_the_coupling_eV": 1.73, "r²SCAN_gap_with_the_coupling_eV": 1.73, "valence_top_at": "zone-boundary point k = (0, 0, 0.5)", "conduction_bottom_at": "near k = (0.5, 0.48, 0)", "valence_spin_splitting_meV": 0, "valence_spin_splitting_coefficient_α_eV_Å": 0, "conduction_spin_splitting_meV": 0, "conduction_spin_splitting_coefficient_α_eV_Å": 0}, "structure": {"cell": {"a": 6.323, "b": 6.851, "c": 11.892, "beta": 95.88}, "sites": [["Ba", "2e", 0.0666, 0.25, 0.352], ["Ba", "2e", 0.2869, 0.25, 0.9543], ["P", "2e", 0.4921, 0.25, 0.551], ["P", "2e", 0.8313, 0.25, 0.5929], ["P", "2e", 0.8328, 0.25, 0.7767], ["P", "4f", 0.3588, 0.079, 0.687], ["P", "4f", 0.3735, 0.5045, 0.1961], ["Br", "2e", 0.8459, 0.25, 0.0853]], "relaxed_in": "r²SCAN+rVV10", "starting_structure": "a calculated one from the Materials Project"}, "ground_state": {"method": "r²SCAN+rVV10", "program": "dft", "energy_above_hull_meV_per_atom": 0, "magnetic_order": "none"}, "notes_on_the_results": {"notes": ["Without the coupling, neither edge is a threefold level that lies clear of the other bands, so no split-off energy is given."]}, "run_times": {"this_property": ["r²SCAN single point (20 atoms, 24 k-points): 21 s on 4 vCPUs (Intel Xeon).", "r²SCAN single point (20 atoms, 80 k-points): 11 s on 16 vCPUs (AMD EPYC).", "r²SCAN single point with band energies, 2 runs (20 atoms, 24 k-points): 10 s (bands at 44 k-points) and 15 s (bands at 75 k-points) on 16 vCPUs (AMD EPYC).", "r²SCAN+SOC single point with band energies (20 atoms, 24 k-points, with a search for the band edges over many further k-points): 30 s on 16 vCPUs (AMD EPYC).", "Together these used 19 vCPU-minutes."]}}